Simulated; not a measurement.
{"subject": "A step of wet etching: the W–O bond of WO₂(OH)–OWO₂OH, attacked in water by H₂SO₄, with 3 further water molecules", "context": "The cluster is a free molecule that stands for one site of WO₃, as on the metal in an oxidising bath, with no lattice to hold it. A metal starts with at most four neighbours here, fewer than it has in many solids, and so may react far more easily than its film. Its levels include its uptake of water, which is taken to be fast, so they aren't like for like with a nonmetal's. It can take up only the case's own few waters, which it shares with any second metal, so it may still have too few. The etchant is met in hot sulfuric acid. Clusters and etchants are crossed systematically, so this needn't be a workable etch, and one step's rate isn't a film's etch rate.", "cluster_smiles": "[O]=[W](=[O])([OH])[O:2][W:1](=[O])(=[O])[OH]", "etchant_smiles": "[OH:3]S(O)(=O)=O", "numbered_atoms": "1 is the centre, 2 leaves it, and 3 or an atom like it attacks. Protons on N, O, S and halogens are free to move, so the names are of the starting forms.", "total_charge": 0, "method": {"search": "A learned potential (OrbMol-v2), with a correction for the solvent that we fitted to DFT, searched at random for the complexes, intermediates and saddles, with protons passing directly or by way of the other molecules. It kept only paths on which the named etchant breaks the named bond, though a water may bind the centre too, and which leave the cluster's other bonds whole. So an attack by another of the molecules, on another bond or on a capping group may be faster. It also left out structures with a further bridge to a metal, which can be much lower. Most of that search ran on a quicker network that we taught to copy the potential, which then refined the lowest. A second search tried more of the waters on each metal, and other ways of sharing them and their protons, at the minima and saddles of the likelier paths, and a third did so again at those that then seemed to decide the barrier. DFT converged those that seemed clearly lower, and ωB97M-V chose among them. B3LYP-D4 binds each of a metal's ligands about 10 kJ/mol more weakly than ωB97M-V. That, and its liking for H₃O⁺, were then allowed for in choosing those forms, the paths and the side wells. All structures are closed shells, so no path by way of radicals, or of the solid's own electrons and holes, was searched.", "structures_and_vibrations": "B3LYP-D4 in PySCF, in a C-PCM continuum of water with SMD's radii (but at least 2 Å for metals), then converged the lowest candidates, followed each saddle downhill to both its ends by relaxations in short steps, and gave the vibrations, by differences of its forces. Its basis is def2-SVP on H to F, and def2-TZVP on heavier atoms without the main groups' f functions, with diffuse functions on N, chalcogens and halogens. Every structure, vibration and energy here is from DFT or beyond. ", "energies": "Final energies are single points by PySCF, in the def2-TZVPD basis with density fitting, in SMD's continuum of water at 25 °C, with SMD18's radii for Br and I and at least 2 Å for each metal. Elements past Kr have def2's scalar-relativistic core potentials, and there is no other relativity, no spin–orbit coupling and no counterpoise correction. The second continuum is C-PCM, with 1.2 times the van der Waals radii (1.32 Å for H, and at least 2.4 Å for metals) and no surface tensions. The values in a vacuum are on the same structures. There most ions with two or more negative charges don't bind their last electrons, which only the basis holds in. CCSD(T) is a composite estimate of its basis limit in a vacuum, with ωB97M-V's solvation energy added: Hartree–Fock in quadruple zeta, MP2's correlation extrapolated from triple and quadruple zeta (both by PySCF), and Psi4's DLPNO-CCSD(T) less its local MP2 in triple zeta, with its normal cut-offs, but for a tight one on pairs and looser ones on triples. The bases are jun-cc-pV(n+d)Z for H, B to F and Al to Cl, cc-pwCVnZ for the d block, and aug-cc-pwCVnZ less its highest diffuse shell for the heavier p block, with core potentials from Cu on. The d block's outer cores and the heavier p block's d shells are correlated, and other cores are frozen. On 14 small reactions of ours, the local approximation was 0.014 eV (0.6% of their mean size) from canonical CCSD(T) on average, and at most 0.04 eV (3%), and bound every complex a little too weakly.", "charges_and_bond_orders": "Charges, Wiberg's bond orders (both in intrinsic atomic orbitals) and frontier levels are ωB97M-V's in SMD. Atoms are numbered by their lines in that point's own structure, and angles are in degrees.", "free_energies": "A free energy adds to each method's energy the zero-point and thermal terms of a rigid rotor and harmonic oscillator, with Grimme's free-rotor entropy for soft modes, at 1 mol/L. Each state is the lowest arrangement that was found for it, with no symmetry number or entropy of conformers, so values are for one bond. Changes of conformer and of hydrogen bonds, the moves of protons away from an intermediate's centre or within the reactants' and products' complexes, and a metal's uptake of water are all taken to be fast.", "barriers_and_rates": "The barrier is the largest rise in free energy along the path, from the separate reactants, their complex, or any intermediate that is reached before that rise's top. B3LYP-D4, with estimated thermal terms, judges which minima off the path are so reached. But where such a minimum seemed deep enough to raise the barrier, and its way in lay within about 30 kJ/mol of that top, ωB97M-V at 25 °C settles it for all methods. Every method's barrier is along the path that is lowest by ωB97M-V, which needn't be its own lowest. Rates are Eyring's, with no tunnelling or recrossing. The continuum is that of pure water at 25 °C at every temperature, which is a rough stand-in for a hot or concentrated bath, and its own entropy is counted in the energy. Bringing molecules together costs a gas's entropy here, so a barrier from the separate reactants probably grows too fast with temperature, by roughly 15 kJ/mol in 100 K, and these rates give no reliable activation energy."}, "known_errors": "These calculations missed their check against measurements, in every method. On 31 measured rates of molecules in water, ωB97M-V's barriers are 13 kJ/mol (17%) off on average, which is over a hundredfold in rate. It orders 49 of 53 clearly different pairs of molecules' rates rightly, but its differences are about as far off as the measured ones are large. Against 19 etch rates of Si, Ge and their compounds, each taken as one site's barrier, it's 27 kJ/mol (30%) off, and orders only 16 of 21 clear pairs rightly, so it doesn't predict selectivities. Its 22 activation energies are 30 kJ/mol (51%) too low on average. No molecule tested an oxidation, fluoride's attack on Si, or any bond of Si or Ge but Si–O, and nothing tested HfO₂, ZrO₂, a low-k film or any III–V compound but AlN. For metals, ωB97M-V's barriers are 15 kJ/mol (29%) too low on average for eight exchanges on dissolved Al and Ga. Against nine etch rates of metals' oxides they are 44 (54%) too low, and order only 8 of 14 clear pairs rightly. In our own tests, three new searches in place of the one, with an earlier and less thorough way of following them up, moved 102 barriers by 4 kJ/mol (6%) on average, 13 of them by over 10, and by at most 26. Converging and vibrating the structures again in a triple-zeta basis on every atom moved 21 smaller cases' barriers by 1.2 kJ/mol (1.4%) on average, and by at most 4. The forces leave out the grid's response. Adding it, on a finer grid, moved 34 structures' free energies by 0.3 kJ/mol on average (0.4% of a typical barrier), and by at most 3.", "separate_reactants": {"about": "The zero of every level is the cluster alone at 1 mol/L, and the etchant together with its waters at 1 mol/L, each in the continuum. That leaves out the coming together of HSO₄⁻ and H₃O⁺ from a dilute bath, whose free energy is +21 kJ/mol by ωB97M-V at 1 mol/L, from three waters round each. Its metal has taken up no more water there, so the other levels include any that it then binds.", "cluster": {"centre": "W6", "centre's_charge": 2.16, "centre's_neighbours": [{"atoms": "W6–O5", "group": "O(W), which leaves", "length_ang": 1.892, "bond_order": 0.8, "charge": -0.81, "hydrogen_bonds_accepted": 0}, {"atoms": "W6–O7", "group": "OH", "length_ang": 1.877, "bond_order": 0.91, "charge": -0.78, "hydrogen_bonds_accepted": 0, "angle_from_the_leaving_atom": 113}, {"atoms": "W6–O8", "group": "O", "length_ang": 1.726, "bond_order": 1.68, "charge": -0.71, "hydrogen_bonds_accepted": 0, "angle_from_the_leaving_atom": 110}, {"atoms": "W6–O9", "group": "O", "length_ang": 1.725, "bond_order": 1.69, "charge": -0.71, "hydrogen_bonds_accepted": 0, "angle_from_the_leaving_atom": 109}], "highest_filled_eV": -11.31, "lowest_empty_eV": 0.129, "imaginary_modes_counted_as_real_per_cm": ["20i"]}, "etchant_with_its_waters": {"molecules": "HSO₄⁻ + H₃O⁺ + 2 H₂O", "highest_filled_eV": -10.471, "imaginary_modes_counted_as_real_per_cm": ["7i"]}}, "mechanism": "binding first: the metal takes a new group, beside its waters or in place of one, and the bond breaks afterwards", "lowest_path_found": [{"point": "the reactants' complex", "molecules": "W₂H₉O₁₀⁺ + HSO₄⁻", "free_energy_at_25_C_kJ_per_mol": {"ωB97M-V": -28.1, "PBE0-D3(BJ)": -16.3, "r²SCAN-D4": -30.5, "LC-ωPBE-D3(BJ)": -30.0, "ωB97M-V in C-PCM": -55.1}, "energy_without_thermal_terms_by_ωB97M-V_kJ_per_mol": -109.1, "centre": "W6", "centre's_charge": 2.12, "centre's_neighbours": [{"atoms": "W6–O5", "group": "O(W), which leaves", "length_ang": 1.887, "bond_order": 0.82, "charge": -0.8, "hydrogen_bonds_accepted": 0}, {"atoms": "W6–O7", "group": "O", "length_ang": 1.729, "bond_order": 1.68, "charge": -0.7, "hydrogen_bonds_accepted": 0, "angle_from_the_leaving_atom": 112}, {"atoms": "W6–O8", "group": "O", "length_ang": 1.745, "bond_order": 1.57, "charge": -0.7, "hydrogen_bonds_accepted": 1, "angle_from_the_leaving_atom": 100}, {"atoms": "W6–O9", "group": "OH₂", "length_ang": 2.476, "bond_order": 0.15, "charge": -0.7, "hydrogen_bonds_accepted": 1, "angle_from_the_leaving_atom": 77}, {"atoms": "W6–O16", "group": "OH", "length_ang": 1.89, "bond_order": 0.87, "charge": -0.8, "hydrogen_bonds_accepted": 0, "angle_from_the_leaving_atom": 124}]}, {"point": "saddle 1", "what": "Between the two ends of its descents, W6–O12 forms.", "unstable_mode_per_cm": "48i", "that_mode_mostly_changes": ["W6–O12"], "free_energy_at_25_C_kJ_per_mol": {"ωB97M-V": -22.6, "PBE0-D3(BJ)": -9.8, "r²SCAN-D4": -25.3, "LC-ωPBE-D3(BJ)": -24.8, "ωB97M-V in C-PCM": -65.1}, "energy_without_thermal_terms_by_ωB97M-V_kJ_per_mol": -104.6, "centre": "W6", "centre's_charge": 2.1, "centre's_neighbours": [{"atoms": "W6–O5", "group": "O(W), which leaves", "length_ang": 1.888, "bond_order": 0.8, "charge": -0.79, "hydrogen_bonds_accepted": 0}, {"atoms": "W6–O7", "group": "O", "length_ang": 1.723, "bond_order": 1.72, "charge": -0.68, "hydrogen_bonds_accepted": 0, "angle_from_the_leaving_atom": 110}, {"atoms": "W6–O8", "group": "O", "length_ang": 1.747, "bond_order": 1.56, "charge": -0.7, "hydrogen_bonds_accepted": 1, "angle_from_the_leaving_atom": 100}, {"atoms": "W6–O12", "group": "O(S)", "length_ang": 3.0, "bond_order": 0.04, "charge": -0.99, "hydrogen_bonds_accepted": 1, "angle_from_the_leaving_atom": 79}, {"atoms": "W6–O16", "group": "OH₂", "length_ang": 2.496, "bond_order": 0.15, "charge": -0.7, "hydrogen_bonds_accepted": 1, "angle_from_the_leaving_atom": 76}, {"atoms": "W6–O17", "group": "OH", "length_ang": 1.896, "bond_order": 0.86, "charge": -0.8, "hydrogen_bonds_accepted": 0, "angle_from_the_leaving_atom": 129}]}, {"point": "intermediate 1", "what": "an intermediate with the bond whole, and a new group other than water on the metal", "molecules": "W₂H₁₀SO₁₄", "free_energy_at_25_C_kJ_per_mol": {"ωB97M-V": -35.3, "PBE0-D3(BJ)": -11.5, "r²SCAN-D4": -28.6, "LC-ωPBE-D3(BJ)": -36.5, "ωB97M-V in C-PCM": -67.9}, "energy_without_thermal_terms_by_ωB97M-V_kJ_per_mol": -128.3, "centre": "W6", "centre's_charge": 2.04, "centre's_neighbours": [{"atoms": "W6–O5", "group": "O(W), which leaves", "length_ang": 1.904, "bond_order": 0.78, "charge": -0.76, "hydrogen_bonds_accepted": 0}, {"atoms": "W6–O7", "group": "O", "length_ang": 1.727, "bond_order": 1.72, "charge": -0.67, "hydrogen_bonds_accepted": 0, "angle_from_the_leaving_atom": 101}, {"atoms": "W6–O8", "group": "O", "length_ang": 1.731, "bond_order": 1.7, "charge": -0.68, "hydrogen_bonds_accepted": 0, "angle_from_the_leaving_atom": 102}, {"atoms": "W6–O9", "group": "OH₂", "length_ang": 2.146, "bond_order": 0.38, "charge": -0.69, "hydrogen_bonds_accepted": 0, "angle_from_the_leaving_atom": 158}, {"atoms": "W6–O13", "group": "O(S)", "length_ang": 2.156, "bond_order": 0.36, "charge": -0.97, "hydrogen_bonds_accepted": 1, "angle_from_the_leaving_atom": 88}, {"atoms": "W6–O17", "group": "OH₂", "length_ang": 2.318, "bond_order": 0.23, "charge": -0.74, "hydrogen_bonds_accepted": 0, "angle_from_the_leaving_atom": 81}]}, {"point": "saddle 2", "what": "Between the two ends of its descents, W6–O13 forms.", "unstable_mode_per_cm": "52i", "that_mode_mostly_changes": ["W6–O13"], "free_energy_at_25_C_kJ_per_mol": {"ωB97M-V": -22.1, "PBE0-D3(BJ)": -8.5, "r²SCAN-D4": -24.7, "LC-ωPBE-D3(BJ)": -25.3, "ωB97M-V in C-PCM": -63.2}, "energy_without_thermal_terms_by_ωB97M-V_kJ_per_mol": -104.8, "centre": "W6", "centre's_charge": 2.07, "centre's_neighbours": [{"atoms": "W6–O5", "group": "O(W), which leaves", "length_ang": 1.855, "bond_order": 0.94, "charge": -0.78, "hydrogen_bonds_accepted": 0}, {"atoms": "W6–O7", "group": "O", "length_ang": 1.73, "bond_order": 1.68, "charge": -0.69, "hydrogen_bonds_accepted": 1, "angle_from_the_leaving_atom": 101}, {"atoms": "W6–O8", "group": "O", "length_ang": 1.734, "bond_order": 1.65, "charge": -0.71, "hydrogen_bonds_accepted": 0, "angle_from_the_leaving_atom": 101}, {"atoms": "W6–O9", "group": "OH₂", "length_ang": 2.208, "bond_order": 0.31, "charge": -0.69, "hydrogen_bonds_accepted": 0, "angle_from_the_leaving_atom": 162}, {"atoms": "W6–O10", "group": "O(S)", "length_ang": 2.048, "bond_order": 0.49, "charge": -0.94, "hydrogen_bonds_accepted": 0, "angle_from_the_leaving_atom": 90}, {"atoms": "W6–O13", "group": "O(S)", "length_ang": 2.83, "bond_order": 0.06, "charge": -0.98, "hydrogen_bonds_accepted": 1, "angle_from_the_leaving_atom": 77}]}, {"point": "intermediate 2", "what": "an intermediate with the bond whole, and a new group other than water on the metal", "molecules": "W₂H₈SO₁₃ + H₂O", "free_energy_at_25_C_kJ_per_mol": {"ωB97M-V": -47.4, "PBE0-D3(BJ)": -29.2, "r²SCAN-D4": -48.0, "LC-ωPBE-D3(BJ)": -49.3, "ωB97M-V in C-PCM": -87.2}, "energy_without_thermal_terms_by_ωB97M-V_kJ_per_mol": -129.5, "centre": "W6", "centre's_charge": 2.03, "centre's_neighbours": [{"atoms": "W6–O5", "group": "O(W), which leaves", "length_ang": 1.892, "bond_order": 0.8, "charge": -0.78, "hydrogen_bonds_accepted": 0}, {"atoms": "W6–O7", "group": "O", "length_ang": 1.725, "bond_order": 1.72, "charge": -0.67, "hydrogen_bonds_accepted": 0, "angle_from_the_leaving_atom": 101}, {"atoms": "W6–O8", "group": "O", "length_ang": 1.73, "bond_order": 1.69, "charge": -0.69, "hydrogen_bonds_accepted": 0, "angle_from_the_leaving_atom": 105}, {"atoms": "W6–O9", "group": "OH₂", "length_ang": 2.453, "bond_order": 0.16, "charge": -0.7, "hydrogen_bonds_accepted": 1, "angle_from_the_leaving_atom": 79}, {"atoms": "W6–O10", "group": "O(S)", "length_ang": 2.25, "bond_order": 0.27, "charge": -0.96, "hydrogen_bonds_accepted": 2, "angle_from_the_leaving_atom": 86}, {"atoms": "W6–O13", "group": "O(S)", "length_ang": 2.064, "bond_order": 0.51, "charge": -0.92, "hydrogen_bonds_accepted": 0, "angle_from_the_leaving_atom": 146}]}, {"point": "saddle 3", "what": "Between the two ends of its descents, W6–O5 breaks.", "unstable_mode_per_cm": "52i", "that_mode_mostly_changes": ["O5–W6"], "free_energy_at_25_C_kJ_per_mol": {"ωB97M-V": -11.0, "PBE0-D3(BJ)": 3.7, "r²SCAN-D4": -10.0, "LC-ωPBE-D3(BJ)": -11.6, "ωB97M-V in C-PCM": -54.8}, "energy_without_thermal_terms_by_ωB97M-V_kJ_per_mol": -87.6, "centre": "W6", "centre's_charge": 2.09, "centre's_neighbours": [{"atoms": "W6–O5", "group": "O(W), which leaves", "length_ang": 3.059, "bond_order": 0.04, "charge": -0.67, "hydrogen_bonds_accepted": 1}, {"atoms": "W6–O7", "group": "O", "length_ang": 1.713, "bond_order": 1.78, "charge": -0.63, "hydrogen_bonds_accepted": 0, "angle_from_the_leaving_atom": 165}, {"atoms": "W6–O8", "group": "O", "length_ang": 1.753, "bond_order": 1.49, "charge": -0.72, "hydrogen_bonds_accepted": 2, "angle_from_the_leaving_atom": 78}, {"atoms": "W6–O9", "group": "OH", "length_ang": 1.886, "bond_order": 0.91, "charge": -0.77, "hydrogen_bonds_accepted": 0, "angle_from_the_leaving_atom": 63}, {"atoms": "W6–O10", "group": "O(S)", "length_ang": 2.082, "bond_order": 0.49, "charge": -0.92, "hydrogen_bonds_accepted": 0, "angle_from_the_leaving_atom": 92}, {"atoms": "W6–O13", "group": "O(S)", "length_ang": 2.145, "bond_order": 0.4, "charge": -0.95, "hydrogen_bonds_accepted": 0, "angle_from_the_leaving_atom": 71}]}, {"point": "the products' complex", "molecules": "WH₃SO₈⁻ + WH₇O₆⁺", "free_energy_at_25_C_kJ_per_mol": {"ωB97M-V": -18.1, "PBE0-D3(BJ)": 5.6, "r²SCAN-D4": -9.4, "LC-ωPBE-D3(BJ)": -18.6, "ωB97M-V in C-PCM": -49.9}, "energy_without_thermal_terms_by_ωB97M-V_kJ_per_mol": -97.0, "centre": "W6", "centre's_charge": 2.04, "centre's_neighbours": [{"atoms": "W6–O5", "group": "OH(W), which leaves", "length_ang": 6.359, "bond_order": 0, "charge": -0.79, "hydrogen_bonds_accepted": 0}, {"atoms": "W6–O7", "group": "O", "length_ang": 1.724, "bond_order": 1.73, "charge": -0.66, "hydrogen_bonds_accepted": 0}, {"atoms": "W6–O8", "group": "O", "length_ang": 1.726, "bond_order": 1.72, "charge": -0.67, "hydrogen_bonds_accepted": 0}, {"atoms": "W6–O9", "group": "OH", "length_ang": 1.934, "bond_order": 0.75, "charge": -0.76, "hydrogen_bonds_accepted": 1}, {"atoms": "W6–O10", "group": "O(S)", "length_ang": 2.063, "bond_order": 0.51, "charge": -0.92, "hydrogen_bonds_accepted": 0}, {"atoms": "W6–O13", "group": "O(S)", "length_ang": 2.283, "bond_order": 0.25, "charge": -0.96, "hydrogen_bonds_accepted": 2}, {"atoms": "W6–O16", "group": "OH₂", "length_ang": 2.33, "bond_order": 0.21, "charge": -0.73, "hydrogen_bonds_accepted": 0}]}], "barrier": {"at_25_C_kJ_per_mol": {"ωB97M-V": 36.4, "PBE0-D3(BJ)": 34.8, "r²SCAN-D4": 38.7, "LC-ωPBE-D3(BJ)": 37.7, "ωB97M-V in C-PCM": 37.3}, "range_over_the_methods_kJ_per_mol": 3.9, "that_range_as_percent_of_ωB97M-V's_barrier": 11, "by_ωB97M-V_it_runs": "from intermediate 2 to saddle 3", "its_parts_by_ωB97M-V_kJ_per_mol": {"energy_in_a_vacuum": 23.0, "the_continuum": 18.9, "zero_point_energy": -5.1, "thermal_enthalpy": -0.7, "minus_T_times_entropy": 0.3}, "the_same_rise_by_the_structures'_B3LYP-D4_kJ_per_mol": 40.0}, "rates": [{"celsius": 25, "barrier_by_ωB97M-V_kJ_per_mol": 36.4, "log10_of_the_rate_per_second_with_1_mol_per_L_of_etchant_with_its_parts_together": {"ωB97M-V": 6.4, "PBE0-D3(BJ)": 6.7, "r²SCAN-D4": 6.0, "LC-ωPBE-D3(BJ)": 6.2, "ωB97M-V in C-PCM": 6.3}}, {"celsius": 80, "barrier_by_ωB97M-V_kJ_per_mol": 36.7, "log10_of_the_rate_per_second_with_1_mol_per_L_of_etchant_with_its_parts_together": {"ωB97M-V": 7.4, "PBE0-D3(BJ)": 7.8, "r²SCAN-D4": 7.2, "LC-ωPBE-D3(BJ)": 7.2, "ωB97M-V in C-PCM": 7.4}}, {"celsius": 160, "barrier_by_ωB97M-V_kJ_per_mol": 37.3, "log10_of_the_rate_per_second_with_1_mol_per_L_of_etchant_with_its_parts_together": {"ωB97M-V": 8.5, "PBE0-D3(BJ)": 8.9, "r²SCAN-D4": 8.3, "LC-ωPBE-D3(BJ)": 8.3, "ωB97M-V in C-PCM": 8.6}}], "net_reaction": {"about": "That bond's reaction with the neutral reagent, between separate molecules in the continuum with no explicit water, each at 1 mol/L but for water, which is pure. Against eight measured equilibria, ωB97M-V's net reactions are 28 kJ/mol (109%) too favourable for the four in which HF replaces a borate's OH, and 6 (47%) off on average for the rest.", "smiles": "O=S(=O)(O)O + [O]=[W](=[O])([OH])[O][W](=[O])(=[O])[OH] >> O=S(=O)(O)[O][W](=[O])(=[O])[OH] + [O]=[W](=[O])([OH])[OH]", "free_energy_at_25_C_kJ_per_mol": {"ωB97M-V": 26.8, "PBE0-D3(BJ)": 27.9, "r²SCAN-D4": 27.9, "LC-ωPBE-D3(BJ)": 26.7, "CCSD(T)": 32.3, "ωB97M-V in C-PCM": 28.4}, "energy_without_thermal_terms_by_ωB97M-V_kJ_per_mol": 29.0}, "other_saddles_or_held_points": {"about": "These are the structures' own B3LYP-D4 energies, with no thermal terms, above the reactants' complex. None is on the paths above.", "list": [{"between": ["intermediate 1", "an intermediate with the bond whole, and a new group other than water on the metal"], "is_a_saddle": true, "energy_kJ_per_mol": 34.2, "changing_bonds_ang": ["O–H 1.19", "O–H 1.22"]}, {"between": ["the products' complex", "an intermediate with the bond whole, and a new group other than water on the metal"], "is_a_saddle": true, "energy_kJ_per_mol": 35.3, "changing_bonds_ang": ["O–W 3.20"]}, {"between": ["the products' complex", "intermediate 1"], "is_a_saddle": true, "energy_kJ_per_mol": 36.9, "changing_bonds_ang": ["O–W 3.05"]}, {"between": ["the products' complex", "a side reaction's product"], "is_a_saddle": true, "energy_kJ_per_mol": 45.9, "changing_bonds_ang": ["W–O 3.52", "O–W 3.38"]}, {"between": ["the products' complex", "an intermediate with the bond whole, and a new group other than water on the metal"], "is_a_saddle": true, "energy_kJ_per_mol": 47.8, "changing_bonds_ang": ["O–W 3.32"]}, {"between": ["intermediate 1", "an intermediate with the bond whole, and a new group other than water on the metal"], "is_a_saddle": true, "energy_kJ_per_mol": 50.3, "changing_bonds_ang": ["O–H 1.20", "W–O 2.30", "O–H 1.22", "O–H 1.03", "O–H 1.54"]}]}, "starts_in_the_search": 7208, "series": ["MO₂(OH)–OMO₂OH, in which what changes is the element M", "WO₂(OH)–OWO₂OH with each etchant"], "structures_ang": {"the separate cluster": ["O -0.228 2.588 -0.839", "W -0.956 1.049 -1.123", "O -0.570 0.574 -2.736", "O -2.811 1.260 -0.918", "O -0.239 -0.227 0.076", "W 1.154 -0.671 1.278", "O 2.332 -1.953 0.576", "O 2.083 0.738 1.639", "O 0.449 -1.233 2.748", "H -3.438 0.774 -1.482", "H 2.223 -2.899 0.780"], "the reactants' complex": ["O 0.100 -0.059 2.534", "W 0.128 -1.580 1.495", "O 1.140 -2.590 2.431", "O -1.520 -2.373 2.027", "O 1.413 -0.920 0.227", "W 1.710 0.327 -1.158", "O 3.111 -0.054 -2.097", "O 2.166 1.722 -0.215", "O 0.751 -1.628 -2.337", "O -0.809 2.354 2.175", "S -0.871 3.129 0.929", "O -1.676 4.323 1.031", "O 0.594 3.669 0.643", "O -1.216 2.259 -0.210", "O -0.119 -2.936 -0.177", "O 0.330 1.062 -2.220", "O -1.396 -0.416 0.171", "H -1.307 0.565 0.064", "H 1.416 -2.128 -2.841", "H 0.143 -2.562 -1.065", "H -0.256 1.680 -1.724", "H 0.072 -1.368 -2.983", "H -0.968 -3.400 -0.271", "H 1.213 2.926 0.368", "H -0.275 0.857 2.339", "H -2.341 -2.092 1.589", "H -1.531 -0.767 -0.724"], "saddle 1": ["O -0.255 0.286 2.643", "W 1.224 0.759 1.632", "O 2.563 -0.243 2.530", "O 1.577 2.274 2.347", "O 0.219 1.296 0.109", "W -0.781 1.329 -1.493", "O -0.467 2.789 -2.350", "O -2.388 1.551 -0.843", "O 2.768 0.894 0.109", "O -2.224 -1.291 1.922", "S -2.670 -1.553 0.549", "O -1.564 -1.358 -0.411", "O -3.368 -2.808 0.404", "O -3.744 -0.446 0.183", "O 0.933 -1.272 0.559", "O 1.537 0.766 -2.228", "O -1.042 -0.040 -2.779", "H -0.972 -0.356 2.350", "H 2.432 0.828 -0.831", "H -3.289 0.386 -0.162", "H 1.074 -2.066 1.098", "H 3.550 0.324 0.198", "H 0.028 -1.367 0.162", "H 1.575 -0.116 -2.637", "H 2.895 -1.111 2.251", "H 1.855 1.383 -2.909", "H -1.467 -0.837 -2.404"], "intermediate 1": ["O 2.119 -2.469 -1.972", "W 1.508 -0.870 -1.737", "O 2.813 0.151 -2.230", "O -0.576 -1.650 -1.345", "O 1.562 -0.695 0.132", "W 0.862 -0.584 1.899", "O 0.632 -2.255 2.272", "O 2.269 -0.155 2.813", "O -0.359 0.140 3.508", "O -1.584 1.702 0.022", "S -2.188 0.659 0.888", "O -3.357 0.050 0.288", "O -1.102 -0.442 1.023", "O -2.414 1.168 2.252", "O 0.690 -0.964 -3.735", "O 0.196 0.966 -1.904", "O 0.791 1.668 1.356", "H -1.263 -1.517 -2.019", "H -1.208 0.592 3.213", "H 0.017 -0.298 -3.966", "H -0.943 -1.322 -0.487", "H 0.369 -1.828 -4.049", "H -0.515 1.176 -1.242", "H 0.088 0.732 4.139", "H 0.692 1.788 -2.046", "H 0.884 2.285 2.099", "H 0.018 1.973 0.825"], "saddle 2": ["O -2.732 2.110 0.809", "W -1.827 0.691 1.202", "O -0.712 1.214 2.463", "O -3.211 -0.170 2.217", "O -0.511 0.759 -0.228", "W 0.317 0.416 -1.852", "O -1.044 -0.013 -2.830", "O 0.822 2.009 -2.317", "O 1.788 -0.238 -3.363", "O 1.205 -1.253 -1.066", "S 2.315 -1.022 0.010", "O 3.507 -1.727 -0.398", "O 2.478 0.463 -0.025", "O 1.762 -1.470 1.288", "O -0.939 -1.422 1.454", "O 1.659 1.908 1.914", "O -2.844 -0.530 -0.464", "H -3.815 -0.502 -0.479", "H 1.792 0.247 -4.206", "H 0.052 -1.461 1.413", "H 1.990 1.304 1.148", "H 1.835 -1.188 -3.573", "H -1.263 -2.081 0.819", "H 2.244 1.775 2.683", "H 0.698 1.626 2.182", "H -3.024 -1.050 2.582", "H -2.539 -0.395 -1.382"], "intermediate 2": ["O -1.844 1.046 1.983", "W -0.729 -0.415 2.139", "O -0.222 -0.259 3.767", "O -2.018 -1.782 2.444", "O 0.721 0.404 1.219", "W 1.882 0.951 -0.172", "O 1.888 2.659 0.069", "O 3.459 0.441 0.328", "O 1.647 -1.436 -0.687", "O 0.061 0.869 -1.490", "S 0.817 0.903 -2.829", "O 0.559 2.121 -3.552", "O 2.248 0.936 -2.203", "O 0.629 -0.324 -3.561", "O 0.546 -2.127 1.674", "O -2.060 2.297 -0.250", "O -1.386 -0.913 -0.044", "H -2.341 -0.849 -0.206", "H 2.498 -1.831 -0.942", "H 0.128 -3.004 1.684", "H -1.322 1.955 -0.794", "H 1.007 -1.732 -1.358", "H 1.034 -2.032 0.813", "H -1.878 3.244 -0.136", "H -1.975 1.552 1.098", "H -2.398 -2.321 1.731", "H -0.952 -0.355 -0.727"], "saddle 3": ["O 1.659 0.163 -2.074", "W 0.454 -1.328 -1.163", "O 1.457 -2.637 -1.687", "O -1.127 -2.255 -0.732", "O 1.058 -0.871 0.395", "W -0.092 1.221 2.308", "O -0.312 2.381 3.550", "O -0.083 2.100 0.791", "O 1.710 0.725 2.562", "O -2.039 0.584 1.935", "S -2.037 -0.798 2.647", "O -2.288 -1.853 1.688", "O -0.553 -0.738 3.050", "O -2.907 -0.801 3.791", "O 2.196 2.270 -0.771", "O -0.329 -1.228 -3.297", "O -0.918 0.493 -1.248", "H -0.647 1.172 -0.579", "H 2.025 0.066 1.909", "H 1.447 2.329 -0.137", "H -0.439 -2.084 -3.747", "H 2.989 2.150 -0.224", "H 1.893 1.026 -1.554", "H 1.470 0.393 -3.000", "H -1.137 -0.715 -3.468", "H -1.602 -2.052 0.111", "H -1.848 0.287 -1.055"], "the products' complex": ["O 2.369 3.114 0.240", "W 2.427 1.468 0.761", "O 4.088 1.015 0.637", "O 2.022 0.701 -1.184", "O 2.282 1.607 2.652", "W -1.299 -1.305 -1.722", "O 0.021 -2.388 -1.963", "O -2.370 -1.606 -3.042", "O -0.350 0.326 -2.146", "O -2.377 -2.386 -0.334", "S -1.756 -1.976 1.039", "O -1.082 -3.102 1.634", "O -0.750 -0.963 0.467", "O -2.750 -1.330 1.857", "O 1.881 -0.726 1.121", "O -2.824 0.327 -1.058", "O 0.152 1.582 0.767", "H -0.363 0.744 0.727", "H -0.868 1.138 -2.282", "H 1.554 2.131 3.027", "H -3.751 0.058 -0.943", "H 2.027 -1.014 2.038", "H 0.959 -0.993 0.892", "H 2.518 -0.098 -1.435", "H -2.613 0.913 -0.311", "H 1.078 0.590 -1.535", "H -0.227 2.172 0.095"]}, "run_times": ["search by a learned potential (OrbMol-v2) plus a model of solvation (27 atoms): 998 s on 32 vCPUs (Intel Xeon).", "convergence of saddles, with the descents to their ends, by B3LYP-D4 in C-PCM water, in PySCF, 16 runs (27 atoms): 627 to 3,196 s each on 16 vCPUs (AMD EPYC, Intel Xeon).", "relaxation of the lowest candidates by B3LYP-D4 in C-PCM water, in PySCF, 10 runs (27 atoms): 83 to 1,074 s each on 16 vCPUs (AMD EPYC, Intel Xeon).", "search by a learned potential (OrbMol-v2) plus a model of solvation, 7 runs (11 to 27 atoms): 79 to 2,178 s each on 16 vCPUs (AMD EPYC, Intel Xeon).", "vibrations by B3LYP-D4 in C-PCM water, in PySCF, 8 runs (27 atoms): 1,049 to 1,677 s each on 32 vCPUs (AMD EPYC, Intel Xeon).", "def2-TZVPD single points in PySCF, in four functionals in SMD water, and in ωB97M-V also in C-PCM and a vacuum, 17 runs (27 atoms): 1,186 to 2,662 s each on 8 vCPUs (AMD EPYC, Intel Xeon).", "relaxation of the lowest candidates by B3LYP-D4 in C-PCM water, in PySCF (11 atoms): 675 s on 8 vCPUs (Intel Xeon).", "vibrations by B3LYP-D4 in C-PCM water, in PySCF, 4 runs (11 to 16 atoms): 123 to 191 s each on 16 vCPUs (AMD EPYC, Intel Xeon).", "relaxation of the lowest candidates by B3LYP-D4 in C-PCM water, in PySCF, 5 runs (7 to 16 atoms): 51 to 613 s each on 4 vCPUs (AMD EPYC).", "def2-TZVPD single points in PySCF, in four functionals in SMD water, and in ωB97M-V also in C-PCM and a vacuum, 6 runs (7 to 16 atoms): 83 to 511 s each on 4 vCPUs (AMD EPYC).", "search by a learned potential (OrbMol-v2) plus a model of solvation, 2 runs (7 atoms): 141 to 144 s each on 4 vCPUs (AMD EPYC).", "vibrations by B3LYP-D4 in C-PCM water, in PySCF, 2 runs (7 atoms): 67 to 86 s each on 4 vCPUs (AMD EPYC)."]}